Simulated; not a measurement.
{"formula": "C14H8Cl2N2O", "space_group": "P-1", "property": "relaxed structure and formation energy", "method": {"name": "r²SCAN+rVV10", "program": "dft", "known_error": "On molecular and organic crystals with hydrogen in our tests, none with a Hubbard U, it put 14 formation energies 0.1 eV per atom below their measured enthalpies, and made volumes 5% too small, on average. Its competing phases and elements may have used any of our builds. Put on one zero, their energies agreed within 0.13 meV per atom in nine of ten, but about one magnetic run in fifty ended in another state."}, "notes": ["The hull is built from a list of measured and predicted phases of these elements, in the same method. Most of those were relaxed by a learned potential and then loosely by DFT, which in a few left the potential's cell as it was.", "The formation energy leaves out zero-point energy, which matters with so much hydrogen.", "The cohesive energy is relative to free atoms, and not to free molecules.", "An organic compound can lie far above the hull and still keep, since its bonds change only over high barriers.", "The groups are judged by their atoms' distances, and leave out bonds to metals.", "A label such as C1 counts that element's sites, in the structure's order.", "The formation energy is relative to graphite, H₂ molecules, O₂ molecules, N₂ molecules and Cl₂ molecules.", "Our list of phases has no other structure of this formula, so none was compared.", "In a crystal of molecules, the gap in r²SCAN+rVV10 was typically 35 to 45% narrower than by G₀W₀ in our tests."], "structure": {"cell": {"a": 3.742, "b": 10.885, "c": 14.518, "alpha": 99.04, "beta": 91.76, "gamma": 99.21}, "sites": [["C", "2i", 0.0084, 0.3176, 0.1904], ["C", "2i", 0.0338, 0.8294, 0.6976], ["C", "2i", 0.0745, 0.7096, 0.7163], ["C", "2i", 0.1078, 0.8667, 0.6125], ["C", "2i", 0.1751, 0.2866, 0.0535], ["C", "2i", 0.1896, 0.6262, 0.6438], ["C", "2i", 0.2241, 0.7815, 0.5431], ["C", "2i", 0.2628, 0.6613, 0.5575], ["C", "2i", 0.3066, 0.2392, 0.9643], ["C", "2i", 0.3484, 0.1125, 0.9468], ["C", "2i", 0.3957, 0.3167, 0.8974], ["C", "2i", 0.4258, 0.859, 0.2026], ["C", "2i", 0.4815, 0.0635, 0.8635], ["C", "2i", 0.4681, 0.7328, 0.1857], ["H", "2i", 0.0574, 0.1061, 0.2471], ["H", "2i", 0.0755, 0.9599, 0.5999], ["H", "2i", 0.2746, 0.0541, 0.9992], ["H", "2i", 0.3128, 0.8968, 0.2668], ["H", "2i", 0.361, 0.4146, 0.9102], ["H", "2i", 0.3541, 0.5963, 0.5025], ["H", "2i", 0.3875, 0.6716, 0.2361], ["H", "2i", 0.5169, 0.9654, 0.8512], ["O", "2i", 0.0901, 0.4029, 0.0686], ["N", "2i", 0.0214, 0.5763, 0.8398], ["N", "2i", 0.1289, 0.2296, 0.1259], ["Cl", "2i", 0.2523, 0.4759, 0.6568], ["Cl", "2i", 0.3315, 0.8257, 0.4365]], "relaxed_in": "r²SCAN+rVV10", "before_relaxation": {"source": "a measured one from the Crystallography Open Database", "space_group": "P-1", "cell": {"a": 3.803, "b": 10.967, "c": 14.695, "alpha": 99.04, "beta": 91.16, "gamma": 98.89}, "sites": [["C", "2i", 0.0052, 0.317, 0.1931], ["C", "2i", 0.033, 0.8302, 0.6964], ["C", "2i", 0.0745, 0.7113, 0.7142], ["C", "2i", 0.1038, 0.8675, 0.612], ["C", "2i", 0.1707, 0.2873, 0.0575], ["C", "2i", 0.1906, 0.6291, 0.6421], ["C", "2i", 0.2205, 0.7834, 0.543], ["C", "2i", 0.2618, 0.664, 0.5566], ["C", "2i", 0.3013, 0.2419, 0.968], ["C", "2i", 0.3476, 0.1165, 0.949], ["C", "2i", 0.384, 0.3199, 0.9026], ["C", "2i", 0.4377, 0.8514, 0.1992], ["C", "2i", 0.4763, 0.0698, 0.8656], ["C", "2i", 0.4833, 0.7273, 0.1806], ["H", "2i", 0.028, 0.109, 0.2564], ["H", "2i", 0.078, 0.946, 0.6033], ["H", "2i", 0.325, 0.068, 0.9909], ["H", "2i", 0.336, 0.879, 0.2558], ["H", "2i", 0.36, 0.402, 0.9141], ["H", "2i", 0.365, 0.61, 0.5076], ["H", "2i", 0.428, 0.677, 0.2233], ["H", "2i", 0.483, 0.985, 0.8542], ["O", "2i", 0.0808, 0.4024, 0.0727], ["N", "2i", 0.0296, 0.5781, 0.8356], ["N", "2i", 0.1293, 0.2299, 0.1287], ["Cl", "2i", 0.2541, 0.4795, 0.6543], ["Cl", "2i", 0.3211, 0.8271, 0.437]]}}, "values": {"formation_energy_eV_per_atom": -0.022, "energy_above_hull_meV_per_atom": 368, "cohesive_energy_eV_per_atom": 5.27, "band_gap_eV": 3.25, "gap_is_direct": false, "least_direct_gap_eV": 3.4, "density_g_per_cm3": 1.68, "volume_Å3_per_atom": 10.66, "magnetic_order": "none", "covalent_groups_of_non_metals_per_formula_unit": {"C14H8Cl2N2O": 1}, "dimensions_of_bonding": 0, "is_polar": false, "nearest_neighbours_Å": {"C–H": 1.08, "C–N": 1.3, "C–O": 1.34, "C–C": 1.38, "C–Cl": 1.73}, "neighbours": {"C1": "2 N at 1.32 and 1.37 Å and 1 C at 1.46 Å", "C2, C4, C8, C10, C11, C12, C13 and C14": "1 H at 1.08 Å and 2 C at 1.38 to 1.40 Å (C–C–C 118 to 122°)", "C3 and C9": "3 C at 1.40 to 1.46 Å", "C5": "1 N at 1.30 Å, 1 O at 1.34 Å and 1 C at 1.45 Å", "C6 and C7": "2 C at 1.39 to 1.40 Å (121° apart) and 1 Cl at 1.73 Å", "H1, H2, H3, H4, H5, H6, H7 and H8": "1 C at 1.08 Å", "O": "1 C at 1.34 Å and 1 N at 1.40 Å (C–O–N 107°)", "N1": "1 C at 1.32 Å and 1 O at 1.40 Å (C–N–O 103°)", "N2": "2 C at 1.30 and 1.37 Å (103° apart)", "Cl1 and Cl2": "1 C at 1.73 Å"}, "lowest_mixture_of_other_formulas": [{"formula": "C", "share_of_atoms": 0.5}, {"formula": "NH4Cl", "space_group": "P-43m", "share_of_atoms": 0.444, "formation_energy_eV_per_atom": -0.706, "structure_is_from": "the Materials Project"}, {"formula": "CO2", "space_group": "Pa-3", "share_of_atoms": 0.056, "formation_energy_eV_per_atom": -1.384, "structure_is_from": "the Materials Project"}], "energy_above_that_mixture_meV_per_atom": 368}, "measured": ["Measured at 100 K: a = 3.803 Å, b = 10.967 Å, c = 14.695 Å, α = 99.04°, β = 91.16° and γ = 98.89° (Fun et al., Acta Crystallographica E, 2010; COD 2225715). The relaxed volume is 3.7% smaller. In the measured cell, the relaxed fractional coordinates put every atom but H within 0.12 Å of its measured place, and every H within 0.27 Å. A measured place of H is often rough, above all where it was found with X-rays, which hardly see H and put it too near the atom that it is bonded to."], "notes_on_the_results": {"notes": ["DFT reaches this structure both by itself and after a learned potential has taken the relaxation's first steps. No distortion of lower symmetry was looked for, except any that an order of spins or orbitals brings, so the crystal may be unstable against one.", "The strongest bonds, judged by their lengths, form separate C₁₄H₈ON₂Cl₂ groups, and the shortest contact between those is H–H at 2.20 Å. Between atoms other than H it is O–O at 3.25 Å.", "No moments survive from a start with parallel spins.", "The band gap is indirect, from the zone-boundary point k = (0, 0.5, 0) to the zone-boundary point k = (−0.5, 0.5, 0.5). The least direct gap lies at the zone-boundary point k = (−0.5, 0.5, 0.5). Here k is in the reciprocal axes of the conventional cell."]}, "run_times": {"relaxation_and_ground_state": ["The learned potential PET-MAD, first guess at the structure, which DFT may not use (54 atoms): 49 s on 4 vCPUs (AMD EPYC).", "r²SCAN+rVV10 single point, 2 runs (54 atoms, spin-polarised): 9 s (20 k-points) and 12 s (16 k-points) on 16 vCPUs (AMD EPYC).", "r²SCAN+rVV10 relaxation, 5 runs (54 atoms): from 15 s (20 k-points, 2 steps) to 63 s (16 k-points, 15 steps) on 16 vCPUs, summing to 2.5 min.", "r²SCAN+rVV10 single point with band energies, 2 runs (54 atoms, 20 k-points): 16 s (bands at 45 k-points) and 38 s (bands at 72 k-points) on 16 vCPUs (Intel Xeon).", "Together these used 63 vCPU-minutes."]}}